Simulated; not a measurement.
{"formula": "Sr3Ga2Ge2", "space_group": "C2/m", "property": "optical response and colour of a metal", "method": {"name": "r²SCAN", "program": "dft", "known_error": "In our tests on 21 metals, its reflectance near 633 nm missed the measured one by 4 percentage points in the median, but by 19 to 28 in copper, TiN and AuAl₂, and in an earlier test by 38 in VN."}, "notes": ["The spectrum is that of independent particles, without local fields or spin–orbit coupling. The free electrons' damping isn't calculated, but taken as 0.1 eV. The transitions between bands are smeared by 0.1 eV, and their lifetimes, which would smooth peaks and dips, are left out.", "A reflectance is a flat surface's at normal incidence, and the colour is that of its mirror reflection in daylight. They and ε are means over polarisations. The film is free-standing and has that mean ε, and the sunlight is AM1.5G. The sphere is far smaller than the wavelength, and a value for a range is a mean over photon energy. The dip is the lowest clear local minimum from 390 to 750 nm, and its place is only rough.", "The lowest plasmon is taken as the first energy at which ε₁ rises through zero with an ε₂ under 2, or under 5 if that zero is sharp. The strongest peak of energy loss can lie far higher. Over 8 eV ε₁ often grazes zero, so the plasmon can be many eV wide, and another zero could have counted. Its energy hasn't been tested against measurement."], "caution": "The crystal's structure or ground state is in some doubt; see the notes after the results.", "structure": {"cell": {"a": 11.64, "b": 4.543, "c": 8.184, "beta": 116.08}, "sites": [["Sr", "2a", 0, 0, 0], ["Sr", "4i", 0.1799, 0, 0.6307], ["Ga", "4i", 0.3079, 0, 0.0661], ["Ge", "4i", 0.4801, 0, 0.6551]], "relaxed_in": "r²SCAN", "starting_structure": "a calculated one from the Alexandria database"}, "values": {"unscreened_plasma_energy_of_free_electrons_eV": 2.8, "least_unscreened_plasma_energy_over_polarisations_eV": 1.86, "polarisation_of_plasmon_and_onset": "in the direction in which the crystal conducts best", "lowest_plasmon_eV": 12.04, "interband_onset_eV": null, "reflectance_percent": {"450 nm": 43, "550 nm": 42, "633 nm": 39, "650 nm": 40}, "permittivity_at_633_nm": {"ε1": 5.5, "ε2": 11}, "dip_in_reflectance": {"wavelength_nm": 600, "reflectance_percent": 39}, "interband_ε2": {"0.5 eV": 9.9, "0.75 eV": 12, "1 eV": 13, "1.25 eV": 13, "1.5 eV": 15, "2 eV": 11, "3 eV": 13, "5 eV": 6.8}, "colour_CIELAB": {"L*": 70, "a*": -2, "b*": -3, "C*": 3}, "sunlight_absorbed_by_an_opaque_piece_percent": 57, "daylight_through_a_10_nm_film_percent": 34, "width_of_hyperbolic_range_eV": 0.08, "absorption_of_a_small_sphere_in_water_um2_per_um3": {"400 to 700 nm": 15, "700 to 1350 nm": 6.4}, "mean_interband_ε2_from_800_to_2500_nm": 13}, "ground_state": {"method": "r²SCAN", "program": "dft", "energy_above_hull_meV_per_atom": 75, "magnetic_order": "none"}, "notes_on_the_results": {"notes": ["The free electrons' plasma energy is 2.80 eV (3.6 along b, 2.7 nearly perpendicular to the ab plane and 1.9 at 5° from a). The plasmon is given for light polarised in the direction in which the crystal conducts best. That polarisation's ε₁ first rises through zero at 1.05 eV, but with an ε₂ of 8.3 that is too damped to count as a plasmon. The lowest zero that is sharp, or has little loss, is the plasmon at 12.04 eV.", "Up to 8 eV, the mean ε₂ of the transitions between bands has local peaks of 16 at 1.5 eV and 14 at 2.4 eV. For light polarised in the direction in which the crystal conducts best, the ε₂ of the transitions between bands is already over 1 at 0.3 eV, the lowest energy that is looked at, so no onset is given. A clear window, in which it stays under 1 just above the plasmon, is looked for only where the plasmon lies under 5 eV.", "At 633 nm, depending on the polarisation, the reflectance runs from 36 to 45%, a contrast of 9 points.", "The absorption of a small sphere of it in water has no strong, clear peak between 0.5 and 5 eV, but rises to 77 μm² per μm³ by 5 eV. The sphere's plasmon needs ε₁ near −3.5 and a small ε₂.", "From 0.59 eV to 0.67 eV the crystal is hyperbolic: ε₁ is negative for one polarisation and positive for another, and in both larger in size than ε₂. The loss matters least at 0.63 eV, where ε is −17 + 15i along b and 14 + 13i nearly perpendicular to the bc plane. Its lower end is set by the positive ε₁, and just beyond it ε is 12 + 13i nearly perpendicular to the bc plane. Its upper end is set by the negative ε₁, and just beyond it ε is −14 + 14i along b.", "The remaining notes are on the crystal's structure and ground state.", "The crystal lies 75 meV per atom above another structure of this formula, one built by analogy with a form of Sr₃Al₂Ge₂, in space group Immm."]}, "run_times": {"this_property": ["r²SCAN single point with independent-particle optics (7 atoms, 360 k-points, 180-point k-mesh for the optics, 112 bands, k·p interpolation between the k-points): 2.1 min on 4 vCPUs (Intel Xeon)."]}}